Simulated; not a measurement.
{"formula": "Nd3AlC", "space_group": "Pm-3m", "property": "electric field gradients and quadrupole couplings", "method": {"name": "r²SCAN", "program": "our DFT code", "known_error": "In our tests on 74 crystals, 83 quadrupole couplings of various elements lay typically 10% from the measured ones, and within 25% four times in five, though small ones can be far off."}, "notes": ["The gradients are for atoms at rest. Vzz is the tensor's principal value of largest size.", "In our tests on five metals of lanthanides with 4f in the core, each relaxed in both codes, our DFT code's and VASP's gradients at atoms other than the lanthanide and Pt differed by up to a quarter, and small ones and their asymmetries by more.", "The remaining notes are on the crystal's structure and ground state.", "Nd is calculated as trivalent, with its 4f electrons held in the core, so their moment and levels are left out. Its PAW file is pslibrary's, regenerated with an added f projector that was set by agreement with VASP."], "structure": {"cell": {"a": 5.101}, "sites": [["Nd", "3c", 0, 0.5, 0.5], ["Al", "1a", 0, 0, 0], ["C", "1b", 0.5, 0.5, 0.5]], "relaxed_in": "r²SCAN", "starting_structure": "a calculated one from the Materials Project"}, "values": {"sites": {"Nd": {"Vzz_1e21_V_per_m2": null}, "Al": {"Vzz_1e21_V_per_m2": 0.0}, "C": {"Vzz_1e21_V_per_m2": 0.0}}}, "ground_state": {"method": "r²SCAN", "program": "our DFT code", "energy_above_hull_meV_per_atom": 9, "magnetic_order_without_4f_moments": "none"}, "notes_on_the_results": {"notes": ["In 10²¹ V/m², Vzz comes out as −36.6 (asymmetry 0.00) at Nd. That isn't given as a value, since the 4f electrons are frozen as a round shell, which leaves out their own gradient."]}, "run_times": {"this_property": ["Our DFT code, r²SCAN single point with electric field gradients, 2 runs (5 atoms): 8 s (1,458 k-points) and 12 s (3,456 k-points) on 4 vCPUs (AMD EPYC)."]}}